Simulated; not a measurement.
{"formula": "Sr3Cu2O4I2", "space_group": "I4/mmm", "property": "magnetic ground state among collinear orders", "method": {"name": "r²SCAN+rVV10", "program": "dft", "known_error": "On insulators without a U in our tests, it told rightly whether a magnet has a net moment or is an antiferromagnet in 124 of 135, missed measured ordered moments by 0.4 μB on average, and gave an order to 9 of 22 that really have none. Its competing phases and elements may have used any of our builds. Put on one zero, their energies agreed within 0.13 meV per atom in nine of ten, but about one magnetic run in fifty ended in another state."}, "notes": ["The moments are spins alone, and a site's is that within a sphere whose radius is about 0.4 of its atom's shortest bond.", "The values with spin–orbit coupling rest on a further run, with no atom moved and the spins started along c. All the others leave it out.", "Without a U, the gap in r²SCAN+rVV10 of a compound with moments on an open d shell can be several times too narrow."], "caution": "Some of these results are doubtful; see the notes after them.", "structure": {"cell": {"a": 3.968, "c": 26.811}, "sites": [["Sr", "2a", 0, 0, 0], ["Sr", "4e", 0, 0, 0.1248], ["Cu", "4e", 0, 0, 0.4365], ["O", "8g", 0, 0.5, 0.0637], ["I", "4e", 0, 0, 0.3095]], "relaxed_in": "r²SCAN+rVV10", "starting_structure": "a calculated one, made by putting other elements into a structure from the Materials Project or the Crystallography Open Database and relaxing it with the learned potential PET-OMat"}, "values": {"magnetic_order": "antiferromagnetic", "kind_of_order_is_decided_in_this_method": true, "net_moment_μB_per_formula_unit": 0.0, "site_moments_μB": {"Cu": [0.48, -0.48]}, "with_spin_orbit": {"sizes_of_spin_moments_μB": {"Cu": 0.48}}, "without_it_on_the_same_k_points": {"sizes_of_spin_moments_μB": {"Cu": 0.48}}, "list_of_orders": [{"order": "the ground state's order (spins opposed in all of the Cu–Cu pairs at 3.40 Å and all at 3.96 Å)", "energy_meV_per_magnetic_atom": -57}, {"order": "spins opposed in none of the Cu–Cu pairs at 3.40 Å and all at 3.96 Å", "energy_meV_per_magnetic_atom": -57}, {"order": "parallel spins (0.1 μB on Cu)", "energy_meV_per_magnetic_atom": 0}, {"order": "no moments", "energy_meV_per_magnetic_atom": 4.2}]}, "ground_state": {"method": "r²SCAN+rVV10", "program": "dft", "energy_above_hull_meV_per_atom": 1}, "notes_on_the_results": {"notes": ["By their coarse meshes of k-points, the list's energies can be several meV off.", "Spins are opposed in all of the Cu–Cu pairs at 3.40 Å and in all at 3.97 Å. The pairs that O bridges at over 140° are Cu–O–Cu at 3.97 Å (180°), all opposed.", "This is the lowest state found from 11 collinear starts. The list's distances and energies, per Cu, are from rougher runs with fewer k-points, on the structure relaxed from parallel spins. With the two compared states relaxed and with the full k-points, this state lies 54 meV per Cu below the state without moments. In the list, the states at 0 and +4.2 are metals."]}}